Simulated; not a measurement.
{"formula": "V2O5", "space_group": "C2/c", "property": "refractive index and optical absorption", "method": {"name": "r²SCAN by independent particles, moved to HSE06's gap, without excitons, local fields, phonons or spin–orbit coupling", "program": "dft", "known_error": "In our tests on 54 crystals with direct gaps over 1.2 eV, it missed the refractive index measured below the gap by 3% on average, while Abbe numbers were about a quarter too high, and absorption near the edge was often only half the measured."}, "notes": ["The onsets share the error of HSE06's gap. In our tests on 25 oxides of early transition metals to which it gave 2 to 4 eV, HSE06 missed the measured gap, mostly an edge of absorption, by 0.4 eV on average, and was usually too wide.", "Coordinates of k are in the reciprocal axes of the conventional cell.", "The remaining notes are on the crystal's structure and ground state.", "A real form can lie above another if it is made at high pressure or temperature. DFT can also misrank two forms, as r²SCAN puts rutile above anatase, and hcp Co above bcc.", "The gap in r²SCAN is typically 20 to 30% too narrow, by our tests."], "values": {"refractive_index_at_long_wavelengths": 2.72, "electronic_permittivity": 7.41, "refractive_index_at_589_nm": 2.97, "refractive_index_at_589_nm_by_polarisation": {"at 35° from c": 2.62, "along b": 2.94, "at 21° from a": 3.29}, "birefringence_at_long_wavelengths": 0.458, "birefringence_at_589_nm": 0.671, "abbe_number": 7.9, "onset_of_direct_absorption_at_1_per_μm_eV": 2.84, "onset_above_band_gap_eV": 0.2, "onset_of_direct_absorption_at_10_per_μm_eV": 3.14, "direct_absorption_at_589_nm_per_μm": 0, "efficiency_of_an_ideal_solar_cell_0.5_μm_thick_by_direct_absorption_percent": 5.4}, "measured": ["Measured on V2O5 (Pmmn): electronic permittivity 4.", "Measured on V2O5 (Pmmn): refractive index 2.42."], "structure": {"cell": {"a": 11.847, "b": 4.646, "c": 5.343, "beta": 103.85}, "sites": [["V", "8f", 0.1413, 0.2388, 0.24], ["O", "4e", 0, 0.1147, 0.25], ["O", "8f", 0.1094, 0.4375, 0.982], ["O", "8f", 0.2039, 0.0681, 0.6326]], "relaxed_in": "r²SCAN", "starting_structure": "a calculated one from the Materials Project"}, "ground_state": {"method": "r²SCAN", "program": "dft", "energy_above_hull_meV_per_atom": 47, "magnetic_order": "none"}, "notes_on_the_results": {"notes": ["Every transition is moved up by 1.02 eV, which makes the least direct gap 2.82 eV, as in HSE06. The band gap in HSE06 is 2.64 eV, and without phonons nothing is absorbed between the two.", "The transition across r²SCAN's least direct gap, at a point near k = (0.79, 0, −0.18), is weak: its Kane energy 2|p|²/m is 0.08 eV, as a mean over polarisations. The first transition at that point whose mean Kane energy is 1 eV or more lies 0.40 eV higher.", "Some polarisation reaches 1 per μm at 2.82 eV, and at 3.15 eV all of them do, a spread of 0.33 eV.", "Up to 10 eV, the mean ε₂, smoothed, has peaks of 10 at 4.4 eV and 10 at 5.0 eV.", "Sunlight (AM1.5G) offers 4.6 mA/cm² above the band gap of 2.64 eV, of which a film 500 nm thick on a mirror, with no reflection at its front, absorbs 2.5. With only the radiative loss of a perfect absorber with that gap, a film's efficiency would be 5.4%.", "The remaining notes are on the crystal's structure and ground state.", "The crystal lies 47 meV per atom above another structure of this formula, one from our own calculations in space group P4/nmm."]}, "run_times": {"this_property": ["HSE06 single point with band energies (14 atoms, 64 k-points, bands at 5 k-points): 62 s on 16 vCPUs (Intel Xeon).", "r²SCAN single point with independent-particle optics, 2 runs (14 atoms, 120 k-points): 11 s (1 k-point for the optics, 39 empty bands) and 9.0 min (55 empty bands) on 4 vCPUs (AMD EPYC).", "Together these used 53 vCPU-minutes."]}}